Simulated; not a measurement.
{"fragment": "HCO", "formula": "CHO", "covered_by": "O*, 10 in the cell, or 9.8 a nm²", "face": "Ru(0001)", "about": "Part of a network of reactions for the thermal atomic layer deposition of Ru on itself. The slab was cut from the crystal at rev-vdW-DF2's lattice (a = 2.711, c = 4.276 Å), and is 6.4 Å thick, with its lowest 50% of atoms held. In rev-vdW-DF2's tests of this slab with Cl, CO and an adatom, a finer k-mesh than the energies' moved an energy of adsorption by up to 0.01 eV (0.5%), a wider cell (where the site was the same) by 0.01 eV (0.6%), and more held layers by 0.07 eV (3.3%), where the percentages are of those energies' mean size.", "method": "Plane-wave PAW DFT in our DFT code. rev-vdW-DF2 made the structures and vibrations, from starts that learned potentials proposed, and r²SCAN+rVV10, optB88-vdW and RPBE are single points on those structures. optB88-vdW is close kin to rev-vdW-DF2, so their agreement shows little. RPBE has no dispersion, so it binds large fragments too weakly, to the slab and to each other. A star marks what is adsorbed. Energies are electronic, with no zero-point energy unless they say so. PET-MAD ran with D3 dispersion. The slab is Ru64, with its lowest 32 atoms held, in a cell of 1.02 nm² by 22.5 Å, with a dipole correction. Its k-mesh is 2×2 shifted for structures and 3×3 shifted for energies, which are extrapolated from a Gaussian smearing of 0.2 eV. Each energy had a search for lower electronic states. rev-vdW-DF2's also tested for a magnet, and the other methods have spin only where it found one. In a bond or a structure the slab's atoms are marked (s) and the layer's (l), and z is from the slab's highest atom under the layer alone. Atoms count as bonded within 1.22 times the sum of their covalent radii plus 0.1 Å, and hollows of different stacking aren't told apart. Wavenumbers are with the slab held still, so by the reduced mass the stretch of a bond to one of its atoms is too low, by up to about half where that atom is much the lighter. The layer is held still too, so the stretch of a heavy atom's bond to one of its light atoms can be several times too low. The layer's copies are spectators, and whatever the equation names is added to them. Every structure has that same count, which stay whole on the slab but are arranged anew, and its energy is taken against the layer alone, as its own search arranged it, which needn't be the lowest way. What is added can squeeze the spectators into the rest of a small cell, which can cost more than on a wide face at this coverage. Only a metal atom that is added, bare or in a complex, may bond to spectators, and not if one of its ligands is their like. Any other bond to one counts as another species, and so as another step. Whether such a layer would form, or last at a process's temperature, isn't tested here.", "the_layer_alone_in_rev-vdW-DF2": {"copies_by_their_bonds": {"O to 3 Ru": 10}}, "known_errors": ["Against 9 binding energies of H, O and small molecules on Ru, Rh and Ir, derived from measurements, the mean absolute error was 0.33 eV (29% of the mean size) in rev-vdW-DF2, 0.49 (43%) in r²SCAN+rVV10, 0.33 (29%) in optB88-vdW and 0.29 (25%) in RPBE. In rev-vdW-DF2, all of them were too strong. RPBE's error is mostly that of NH₃ and two alkanes, which it binds too weakly or not at all. In rev-vdW-DF2, 7 differences between them of over 0.2 eV (0.61 on average) were 25% off, and 100% had the right sign. So rev-vdW-DF2 missed our pass mark (0.2 eV and 25%, with differences under 50% off and 85% right in sign). Trends between faces are barely tested. No measured case had a halogen, a precursor or a large ligand, or was on Mo or a compound.", "That check is of clean faces. Among spectators only two values were checked, water's binding among O on Ru and CO's barrier to burning among O on Rh (with 0.44 of a layer, against the measured 0.5), and the mean absolute error was 0.18 eV (20% of the mean size) in rev-vdW-DF2, 0.33 (37%) in r²SCAN+rVV10, 0.18 (21%) in optB88-vdW and 0.27 (30%) in RPBE. These are too few for a pass.", "A lower arrangement may exist. A fragment that is no step's reactant has seldom had such a start.", "Of 161 random states and tops on covered faces, a search twice as long from another seed found one lower by over 0.1 eV for 29 (18%), by 1.12 eV at most, and only a higher one for 25. It found one for 1 of the 2 that had none.", "In 14 random cases with no spin in the narrower cells, VASP's r²SCAN+rVV10 gave the saddles' heights over their two ends within 0.008 eV of this program's on average (1.0% of their mean size), and 0.04 eV at worst."], "search": "The learned potential PET-MAD relaxed 72 starts, and then 48 changes to the lowest. Some were set aside, as it broke up (8 starts); it bonded to a spectator (8 starts). Another learned potential relaxed the lowest again. DFT relaxed 5 of the proposed structures.", "reaction": "CH4(g) + H2O(g) → HCO* + 2.5 H2(g)", "its_energy_eV": {"covered": {"rev-vdW-DF2": 1.64, "r²SCAN+rVV10": 1.7, "optB88-vdW": 1.64, "RPBE": 2.56, "range": "0.92 eV, 49% of their mean size (0.06 eV without RPBE)", "signs": "agree"}, "clean": {"rev-vdW-DF2": 1.14, "r²SCAN+rVV10": 1.23, "optB88-vdW": 1.13, "RPBE": 1.88}}, "rise_from_the_clean_face_eV": {"rev-vdW-DF2": 0.5, "r²SCAN+rVV10": 0.47, "optB88-vdW": 0.51, "RPBE": 0.68, "range": "0.21 eV, 39% of their mean size (0.04 eV without RPBE)", "signs": "agree"}, "in_rev-vdW-DF2": {"bonded": "C to 3 Ru; O to 1 Ru", "bonded_on_the_clean_face": "C to 2 Ru; O to 2 Ru", "bonds_to_the_slab_Å": {"C1–Ru(s)": [2.16, 2.16, 2.5], "O3–Ru(s)": [2.08]}, "own_bonds_Å": {"C1–H2": 1.11, "C1–O3": 1.28}, "bader_charge_e": -0.35, "bader_charges_e": {"C1": 0.52, "H2": 0.12, "O3": -1.0}, "work_function_eV": {"the_layer_alone": 6.38, "with_it": 6.23}, "wavenumbers_cm-1": "206 246 369 382 529 754 1192 1286 2917", "to_the_nearest_spectators_Å": ["C1–O(l) 2.64", "C1–O(l) 2.65", "C1–O(l) 2.80"], "structure_Å": "C1 0.00 0.00 1.60; H2 0.61 0.33 2.46; O3 -1.09 -0.64 1.84; Ru(s) 1.20 -0.86 0.02; Ru(s) -0.13 1.41 -0.03; Ru(s) -1.52 -0.90 -0.17; O(l) 2.61 -0.13 1.23; O(l) -1.48 2.17 1.19; O(l) 1.12 -2.53 1.16"}, "doubts": ["Some of these results are doubtful; see the notes after them."], "notes_on_the_results": {"doubts": ["In rev-vdW-DF2 2 of 5 starts of HCO* on the clean face didn't stay as they were. The lowest of those became CO* + H*, 1.00 eV below the given state, which may be short-lived."]}, "run_times": ["a search for a fragment's layers with the learned potential PET-MAD (82 atoms): 707 s on 16 vCPUs (AMD EPYC).", "anneals by molecular dynamics, and relaxations with a learned potential, and not DFT (74 atoms): 107 s on one shared H100.", "relaxations with a learned potential, and not DFT, 2 runs (74 to 77 atoms): 1 s each on one shared H100.", "rev-vdW-DF2 relaxation of a slab in our DFT code, 9 runs (74 to 77 atoms): 36 to 103 s each on 16 vCPUs (AMD EPYC, Intel Xeon).", "rev-vdW-DF2 single point on a slab in our DFT code, with a search for lower electronic states, 3 runs (74 to 77 atoms): 18 to 230 s each on 16 vCPUs (AMD EPYC).", "a search for a fragment's poses with the learned potential PET-MAD (67 atoms): 106 s on 16 vCPUs (AMD EPYC).", "a search for a fragment's poses among spectators with the learned potential PET-MAD (77 atoms): 240 s on 16 vCPUs (Intel Xeon).", "r²SCAN+rVV10 single point on a slab in our DFT code, with a search for lower electronic states, 2 runs (74 to 77 atoms): 125 to 489 s each on 16 vCPUs (AMD EPYC, Intel Xeon).", "optB88-vdW single point on a slab in our DFT code, with a search for lower electronic states, 2 runs (74 to 77 atoms): 40 to 169 s each on 16 vCPUs (AMD EPYC, Intel Xeon).", "RPBE single point on a slab in our DFT code, with a search for lower electronic states, 2 runs (74 to 77 atoms): 33 to 169 s each on 16 vCPUs (AMD EPYC, Intel Xeon).", "rev-vdW-DF2 force constants of an adsorbate by finite differences in our DFT code (77 atoms): 780 s on 16 vCPUs (Intel Xeon)."]}